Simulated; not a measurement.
{"formula": "HgN2Br2", "space_group": "C2/m", "property": "Bader charges", "method": {"name": "r²SCAN+rVV10, with Bader's analysis of the density", "program": "our DFT code", "known_error": "In our tests on over 100 crystals, our DFT code's and VASP's mean charges of an element differed by 0.01 e in the median, and by about 0.3 e at most, in perchlorates, where our DFT code's match a calculation with all the electrons."}, "notes": ["A Bader charge is not an oxidation state: in a salt it's usually smaller, and in an alloy it also counts how the atoms share the space.", "Our own script averages the atoms' charges, and gives any maximum of the density on a bond between two like atoms of a non-metal or metalloid to those atoms.", "The values leave out spin–orbit coupling.", "The remaining notes are on the crystal's structure and ground state.", "In a crystal of molecules, the gap in r²SCAN+rVV10 was typically 35 to 45% narrower than by G₀W₀ in our tests."], "caution": "The crystal's structure or ground state is in some doubt; see the notes after the results.", "values": {"mean_charges_e": {"Hg": 0.72, "N": -0.01, "Br": -0.35}, "mean_basin_volumes_Å3": {"Hg": 23.5, "N": 19.1, "Br": 36.8}}, "structure": {"cell": {"a": 6.597, "b": 4.731, "c": 9.647, "beta": 65.93}, "sites": [["Hg", "2a", 0, 0, 0], ["N", "4i", 0.0685, 0, 0.5181], ["Br", "4i", 0.3968, 0, 0.8178]], "relaxed_in": "r²SCAN+rVV10", "starting_structure": "a calculated one from the Alexandria database"}, "ground_state": {"method": "r²SCAN+rVV10", "program": "our DFT code", "energy_above_hull_meV_per_atom": 10, "magnetic_order": "none"}, "notes_on_the_results": {"notes": ["The remaining notes are on the crystal's structure and ground state.", "The crystal's relaxation moved far from the starting structure."]}, "run_times": {"this_property": ["Our DFT code, r²SCAN+rVV10 single point with Bader charges (5 atoms, 300 k-points): 22 s on 4 vCPUs (Intel Xeon)."]}}